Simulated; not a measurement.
{"property": "migration barrier of a dopant or an impurity", "host": "Ge", "host_structure": "diamond-cubic", "guest": "H", "defect": "interstitial H", "charge": 1, "unpaired_electrons": 0, "choice_of_charge": "A rough first look in r²SCAN tried the charges +1 and −1. This one was taken as the lowest of those over part of the gap. It needn't be the stable one at a given Fermi level.", "definition": "The highest point of the lowest path that was found on which the guest can travel without end in at least one direction, counted from the defect's lowest form (a form is a relaxed local minimum), at a fixed charge and spin. As for diffusion in equilibrium, the path needn't pass through that form, though a guest that starts there has to get out of it first. The guest may take a host atom's site while that atom stays beside it (within 3.3 Å for the lowest form, unless the path has a lower one, and about 4.7 Å on the way, or 0.3 Å more in the larger cell). It leaves out the energy to form the defect, and any trapping at others.", "method": "Plane-wave PAW DFT in our DFT code, on the host's r²SCAN lattice, with the supercell fixed and all atoms free. Forms were relaxed from many starts and joined by climbing-image elastic bands, in r²SCAN at 420 eV, in 64 sites with 2×2×2 k-points. The search then went on from its low forms and hops in 216 sites with one mean-value k-point. In all it took 36 relaxations and 15 bands in r²SCAN. r²SCAN's barrier is from single points on the deciding structures, at 520 eV with 2×2×2 k-points. HSE06's adds to each of those the change from r²SCAN to HSE06 in the 64-site cell, where both relaxed the forms and the bands. HSE06 had no search of its own. The barrier has no spin polarisation. Single points at 420 eV, with the searches' k-points, then tested the lowest form and the highest saddle against r²SCAN's triplet and, if that lay under 2.5 eV above, against a start with opposite spins. Warnings about magnetism can come from those. A charged cell has a uniform background, and no correction, which would nearly cancel in a barrier. There is no zero-point, thermal, spin–orbit or added dispersion term.", "known_errors": "Against measured barriers of interstitials, r²SCAN missed 13 in covalent semiconductors, mostly silicon, by 0.11 eV on average (at worst 0.75 too low); 5 of H, Li and He in TiO₂, SnO₂ and In₂O₃ by 0.42 eV on average (at worst 1.15 too low); and 10 loosely measured ones, most in nitrides, by 0.43 eV on average (at worst 1.15 too low). HSE06 did about as well. None was of a halogen or in HfO₂, ZrO₂ or Al₂O₃, and a measured barrier can include trapping or be along a harder direction. The search can miss a lower form or path. A second one, with other random starts and twice the effort, moved 3 of 97 barriers by over 0.1 eV. VASP, on the same structures, came within 0.02 eV of 18 r²SCAN barriers of closed-shell defects in hosts with a gap, on average, and 0.11 at worst.", "migration_barrier_eV": {"r2SCAN": 0.59, "HSE06": 0.59}, "r2SCAN_barrier_is_for_travel": "in all three dimensions", "directions": {"about": "These are r²SCAN's as relaxed, and those by extent count from form A. Directions and planes are in the conventional cell, and stand for their equivalents, which together may span more dimensions than one path does. All but the lowest had a lighter search, and so are upper bounds.", "r2SCAN_barriers_by_extent_of_travel_eV": {"in all three dimensions": 0.59}}, "path": {"about": "Structures and energies here are r²SCAN's as relaxed, before the final single points, and energies count from form A. A letter stands for all of a form's copies by symmetry, and a hop may be taken either way. Up to five of the lowest forms are listed, with those on the path. Other atoms than those named may lie well off their sites.", "forms": {"A": {"r2SCAN_energy_eV": 0.0, "is": "H between the sites. Nearest to the guest are 2 Ge at 1.66 Å."}, "B": {"r2SCAN_energy_eV": 0.75, "is": "H between the sites. Nearest to the guest are 1 Ge at 1.62 Å."}}, "hops": [{"hop": 1, "between": ["A", "A"], "largest_moves": "H by 2.0 Å", "r2SCAN_energies_along_it_eV": [0.01, 0.04, 0.3, 0.59, 0.29, 0.08, 0.04], "is_the_highest": true}], "a_sequence_of_hops_that_repeats": [1], "at_the_highest_saddle": "Nearest to the guest are 1 Ge at 1.62 Å and 1 Ge at 2.08 Å."}, "r2SCAN_as_relaxed_by_sites_in_the_supercell_eV": {"64": 0.58, "216": 0.59, "64, for the larger cell's form and saddle": 0.58}, "structures": {"about": "The cells are the host's r²SCAN ones. The atoms are those within 4.5 Å of the guest, in Å from it, as r²SCAN relaxed them. The saddle needn't lie beside the lowest form.", "space_group": "Fd-3m (227)", "conventional_cell_ang": [[5.675, 0.0, 0.0], [0.0, 5.675, 0.0], [0.0, 0.0, 5.675]], "supercell_ang": [[0.0, -17.025, 0.0], [-17.025, 0.0, 0.0], [0.0, 0.0, -17.025]], "lowest_form": ["H 0.00 0.00 0.00", "Ge -0.97 -0.95 -0.95", "Ge 0.95 0.95 0.97", "Ge 0.72 -2.19 -2.18", "Ge 2.18 2.20 -0.72", "Ge 2.18 -0.74 2.21", "Ge -2.21 0.75 -2.19", "Ge -2.21 -2.19 0.75", "Ge -0.75 2.20 2.21", "Ge 2.12 -0.70 -3.55", "Ge 3.55 0.70 -2.12", "Ge 2.12 -3.56 -0.69", "Ge 3.55 -2.13 0.71", "Ge 0.68 3.56 -2.12", "Ge -0.71 2.13 -3.55", "Ge -0.71 -3.56 2.14", "Ge 0.69 -2.13 3.57", "Ge -2.14 3.56 0.71", "Ge -3.58 2.13 -0.69", "Ge -3.57 -0.70 2.14", "Ge -2.14 0.70 3.57"], "highest_saddle": ["H 0.00 0.00 0.00", "Ge -0.01 1.62 -0.01", "Ge 1.47 -0.01 1.47", "Ge -1.49 0.00 -1.49", "Ge -0.03 -1.40 2.84", "Ge 2.84 -1.40 -0.03", "Ge -2.87 -1.40 0.00", "Ge 0.00 -1.40 -2.87", "Ge -1.43 -2.82 1.40", "Ge 1.40 -2.82 -1.43", "Ge -1.51 2.89 1.48", "Ge 1.48 2.89 -1.51", "Ge -0.02 -4.23 -0.02", "Ge -2.89 1.41 2.86", "Ge 2.85 1.49 2.85", "Ge 2.86 1.41 -2.89", "Ge -2.88 1.49 -2.88", "Ge -1.43 0.02 4.26", "Ge 4.26 0.02 -1.43"]}, "warnings_in_any_run_including_those_set_aside": {"cutoff_below_recommended": "The cutoff of 420 eV is below the recommended 500 eV.", "lost_moment": "An atom or the cell lost its initial magnetic moment.", "neb_end_point": "The last end point is roughly 0.012 eV above its minimum, with a residual force of 0.0416 eV/Å, so the barrier from this end point is underestimated."}, "run_times": ["a first look at one charge, with several r²SCAN relaxations side by side, in our DFT code (65 atoms): 537 s on 16 vCPUs (AMD EPYC).", "a stretch of the search, which is many r²SCAN relaxations and elastic bands, in our DFT code (65 atoms): 4,856 s on 16 vCPUs (AMD EPYC).", "r²SCAN single point, in our DFT code, 2 runs (65 atoms): 74 to 75 s each on 16 vCPUs (AMD EPYC).", "a stretch of the search, which is many r²SCAN relaxations and elastic bands, in our DFT code (217 atoms): 1,966 s on 32 vCPUs (AMD EPYC).", "r²SCAN single point, at the higher cutoff and on the finer mesh, in our DFT code, 2 runs (217 atoms): 486 to 618 s each on 16 vCPUs (AMD EPYC).", "relaxations in r²SCAN and then in HSE06, in our DFT code (65 atoms): 331 s on 16 vCPUs (AMD EPYC).", "elastic bands in r²SCAN and then in HSE06, with their ends' relaxations, in our DFT code (65 atoms): 1,497 s on 16 vCPUs (AMD EPYC).", "HSE06 single point, in our DFT code (65 atoms): 209 s on 16 vCPUs (AMD EPYC).", "r²SCAN single points that test a closed shell against spin-polarised states, in our DFT code (217 atoms): 672 s on 32 vCPUs (AMD EPYC).", "r²SCAN and HSE06 single points that test a closed shell against spin-polarised states, in our DFT code, 2 runs (65 atoms): 1,540 to 1,673 s each on 16 vCPUs (AMD EPYC)."]}